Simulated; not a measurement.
{"formula": "Na3LiNp2S6", "space_group": "C2/m", "property": "magnetic ordering temperature, exchange couplings and magnons", "method": {"name": "r²SCAN linear response, with a classical Monte Carlo", "program": "The DFT code and UppASD 6.0.2", "known_error": "Our tests had too few crystals with such spins to give its error."}, "notes": ["These values belong to the calculated collinear order, which may well not be the real one, and another order would have others.", "The spins are turned slightly, with all the electrons free to relax, and the energy is mapped on E = −Σ J e·e over pairs of unit vectors, so a positive J favours parallel spins.", "The response is on a k-mesh of 50 points, with 252 empty bands and a smearing of 0.05 eV.", "The Curie–Weiss temperature is much rougher than an ordering temperature, and can have the wrong sign where couplings compete.", "With the same couplings, quantum spins S would have mean-field and Curie–Weiss temperatures (S + 1)/S times as large as these classical ones.", "The remaining notes are on the crystal's structure and ground state.", "A partly filled 5f shell has several states in r²SCAN, and a calculation can end in one that is up to 0.1 eV per atom above the lowest, with another gap and another ranking of the magnetic orders.", "The ground state's moments on neptunium are the spins alone, without the orbital moments that spin–orbit coupling brings. The real moments on neptunium, and their order, may be quite different, or they may vanish.", "r²SCAN puts the filled 5f levels of neptunium too high and the empty ones too low, so the real gap may be much wider than r²SCAN's.", "With spin–orbit coupling a gap in r²SCAN is usually too narrow, so it needn't be nearer the real one than the gap without.", "r²SCAN can choose the wrong magnetic order, or give one to a crystal that really has none."], "caution": "Some of these results are doubtful; see the notes after them.", "values": {"neel_temperature_K": null}, "structure": {"cell": {"a": 6.886, "b": 11.918, "c": 6.956, "beta": 109.24}, "sites": [["Na", "2a", 0, 0, 0], ["Na", "4g", 0, 0.3386, 0], ["Li", "2d", 0, 0.5, 0.5], ["Np", "4h", 0, 0.167, 0.5], ["S", "4i", 0.2311, 0, 0.7272], ["S", "8j", 0.2482, 0.3276, 0.7267]], "relaxed_in": "r²SCAN", "starting_structure": "a calculated one from the Alexandria database"}, "ground_state": {"method": "r²SCAN", "program": "dft", "energy_above_hull_meV_per_atom": 0, "magnetic_order": "antiferromagnetic"}, "notes_on_the_results": {"notes": ["Because of the f moments of Np, none of the figures below is given as a value.", "In this calculation it is an insulator. Its spins are Np 2.99 μB, with what they induce around them. Spin–orbit coupling is left out, and the functional describes the f moments of Np badly, so what follows may be far from the truth.", "The chief couplings in meV, each with the first atom's number of such neighbours and how their spins lie: Np–Np +4.52 (3 at 3.97 Å, 33% opposed), +0.16 (6 at 6.88 Å, 67% opposed), +0.03 (4 at 6.96 Å, 25% opposed).", "All of one atom's couplings add up to: Np +4.08 meV. In such a sum each counts as positive where it favours this order. The model fades them out between 7 and 14 Å, and each sum is of the faded ones, though the chief couplings are given whole. Pairs that the crystal's symmetry relates have different couplings in this order, which no Heisenberg model on a rigid lattice would give. The couplings are therefore averaged, and then add up to: Np +4.16 meV. In the model, parallel spins lie 5.3 meV per spin below this order, with the structure held.", "Cooled in UppASD, the model ends in another collinear order, 5.3 meV per spin below this order. That gain is 71.7% of the cooled state's energy. In that state the Np–Np pairs at 3.97 Å that are opposed in this order have a mean cosine of +1.00, and the Np–Np pairs at 6.88 Å that are opposed in this order have a mean cosine of +1.00. That is for the averaged couplings. With those that were calculated, a small turn lowers this order's energy markedly, so a canted state or another order may lie lower.", "In a classical Monte Carlo (UppASD) the cooled state orders at 28 K, against 57 K in mean field. That state isn't the collinear order that was calculated. Couplings from small turns may not hold so far from the calculated order, so they suggest only that turning some spins would lower it. In one direction its order has next to no stiffness, since its layers or chains are hardly coupled or since couplings cancel, and a lone layer or chain of such spins never quite orders. So the Monte Carlo's figure is only an estimate: the temperature at which the order spreads across the finite sample that was simulated, or across one of its layers. Whether and where the real crystal orders would depend on its anisotropy and on quantum fluctuations, which are left out. The Curie–Weiss temperature is +57 K for these classical spins.", "In our tests this response put near neighbours' couplings up to about 4 meV too far in favour of the order that it started from. With couplings as weak as these, that can decide whether the order is stable, and raise its temperature and its magnons' energies and speeds."]}, "run_times": {"this_property": ["r²SCAN single point (24 atoms, 32 k-points, spin-polarised, light settings): 72 s on 16 vCPUs (Intel Xeon).", "r²SCAN single point with exchange couplings (24 atoms, 50 k-points, spin-polarised): 6.0 min on 32 vCPUs (AMD EPYC).", "UppASD, classical Heisenberg Monte Carlo temperature scan with the model's ground state (4 spins and 172 couplings per cell, supercells of some thousands of spins): 37 s on 16 vCPUs (AMD EPYC).", "Together these used 3.7 vCPU-hours."]}}